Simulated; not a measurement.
{"formula": "Ba2Mg4InSi3", "space_group": "P-4m2", "property": "Bader charges", "method": {"name": "r²SCAN, with Bader's analysis of the density", "program": "our DFT code", "known_error": "In our tests on over 100 crystals, our DFT code's and VASP's mean charges of an element differed by 0.01 e in the median, and by about 0.3 e at most, in perchlorates, where our DFT code's match a calculation with all the electrons."}, "notes": ["Sites are numbered by element in the order of the structure's list, and are given only where an element's atoms differ by 0.05 e or more.", "A Bader charge is not an oxidation state: in a salt it's usually smaller, and in an alloy it also counts how the atoms share the space.", "Our own script averages the atoms' charges, and gives any maximum of the density on a bond between two like atoms of a non-metal or metalloid to those atoms.", "Electrons between the atoms, as in an electride, count as an atom's unless the density has a maximum there."], "values": {"mean_charges_e": {"Ba": 1.18, "Mg": 1.47, "In": -1.19, "Si": -2.35}, "charges_of_unlike_sites_e": {"Mg1": 1.51, "Mg2": 1.5, "Mg3": 1.43, "Si1": -1.67, "Si2": -2.69}, "mean_basin_volumes_Å3": {"Ba": 28.5, "Mg": 7.7, "In": 37.0, "Si": 42.7}}, "structure": {"cell": {"a": 4.655, "c": 11.671}, "sites": [["Ba", "2g", 0, 0.5, 0.2427], ["Mg", "1a", 0, 0, 0], ["Mg", "1b", 0.5, 0.5, 0], ["Mg", "2g", 0, 0.5, 0.6412], ["In", "1c", 0.5, 0.5, 0.5], ["Si", "1d", 0, 0, 0.5], ["Si", "2g", 0, 0.5, 0.8703]], "relaxed_in": "r²SCAN", "starting_structure": "a calculated one from the Alexandria database"}, "ground_state": {"method": "r²SCAN", "program": "our DFT code", "energy_above_hull_meV_per_atom": 56, "magnetic_order": "none"}, "run_times": {"this_property": ["Our DFT code, r²SCAN single point with Bader charges (10 atoms, 384 k-points): 36 s on 4 vCPUs (AMD EPYC)."]}}